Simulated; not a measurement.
{"formula": "SrCa3Br8", "space_group": "R-3m", "property": "one free layer's structure and bands, and the energy to peel it off the crystal", "method": {"name": "r²SCAN+rVV10, with HSE06 for the gap that is marked so", "program": "dft", "known_error": "In our tests its exfoliation energies lay within the wide scatter of measurements for three crystals and 35% under the one measurement for a fourth, the gaps of 11 monolayers were on average a fifth narrower than tunnelling spectra give on a substrate (which itself narrows them), and the ionisation energies of three dichalcogenides were within 0.15 eV of the usual values on a substrate, so that with the narrow gaps their affinities came out 0.4 to 0.6 eV too large, while wide-gap BN's ionisation energy was 1.5 eV too small. Those tests were all without HSE06."}, "notes": ["The layer's values leave out spin–orbit coupling.", "The shortest contact between the crystal's layers is Br–Br.", "The layer was relaxed with about 14 Å of vacuum between its images, keeping its symmetry, and wasn't tested for distortions or unstable vibrations. Its cell is converged to about 0.3% by its stress, with any steps made between relaxations in fixed cells.", "The space group and the ground state are the bulk crystal's, as are the sizes of the errors in the later notes, though their warnings about the method hold for the layer too.", "The remaining notes are on the crystal's structure and ground state.", "The gap of a halide in r²SCAN+rVV10 is typically 25 to 35% too narrow, by our tests."], "caution": "Some of these results are doubtful; see the notes after them.", "values": {"exfoliation_energy_meV_per_Å2": 9.9, "exfoliation_energy_meV_per_atom": 53, "layer_band_gap_eV": 5.58, "layer_gap_is_direct": null, "layer_least_direct_gap_eV": 5.59, "layer_least_direct_gap_at": "Γ", "layer_band_gap_hse06_eV": 6.4, "layer_ionisation_energy_eV": 7.98, "layer_electron_affinity_eV": 2.4, "layer_magnetic_order": "none", "layer_thickness_between_outermost_nuclei_Å": 3.15, "layer_strain_when_freed_percent": -0.6, "layer_spacing_in_the_crystal_Å": 6.17, "shortest_contact_between_layers_Å": 3.9}, "structure": {"free_layer": {"layer_group_in_its_standard_setting": "p-3m1", "cell": {"a": 8.594, "b": 8.594, "gamma": 120.0}, "columns": ["element", "x", "y", "height_Å"], "atoms": [["Sr", 0.0, 0.0, 0.0], ["Ca", 0.0, 0.5, 0.0], ["Ca", 0.5, 0.0, 0.0], ["Ca", 0.5, 0.5, 0.0], ["Br", 0.1734, 0.3468, -1.577], ["Br", 0.1734, 0.8266, -1.577], ["Br", 0.6532, 0.8266, -1.577], ["Br", 0.6667, 0.3333, -1.543], ["Br", 0.3333, 0.6667, 1.543], ["Br", 0.3468, 0.1734, 1.577], ["Br", 0.8266, 0.1734, 1.577], ["Br", 0.8266, 0.6532, 1.577]], "relaxed_in": "r²SCAN+rVV10"}, "bulk_crystal": {"cell": {"a": 8.642, "c": 18.519}, "sites": [["Sr", "3a", 0, 0, 0], ["Ca", "9e", 0.5, 0, 0], ["Br", "6c", 0, 0, 0.2502], ["Br", "18h", 0.1599, 0.8401, 0.583]], "relaxed_in": "r²SCAN+rVV10", "starting_structure": "a calculated one from the Alexandria database"}}, "ground_state": {"method": "r²SCAN+rVV10", "program": "dft", "energy_above_hull_meV_per_atom": 20, "magnetic_order": "none"}, "notes_on_the_results": {"notes": ["The layer's gap comes out indirect, with its valence top at a point 0.6 of the way from Γ to K and its conduction bottom at Γ, but by under 0.1 eV, too little for the method to settle.", "In HSE06, by the DFT code, at the same positions and without spin–orbit coupling, the layer's gap is 6.40 eV, direct or nearly so. The crystal's gap in HSE06 is 5.67 eV."]}, "run_times": {"this_property": ["r²SCAN+rVV10 single point, 9 runs (12 atoms): from 8 s (45 k-points) to 27 s (9 k-points, cell with vacuum) on 4 vCPUs (Intel Xeon), summing to 2.5 min.", "r²SCAN+rVV10 single point (12 atoms, 45 k-points): 6 s on 16 vCPUs (Intel Xeon).", "r²SCAN+rVV10 relaxation in a fixed cell, 3 runs (12 atoms, 9 k-points, cell with vacuum, 4 steps): 22 to 26 s each on 4 vCPUs (Intel Xeon), summing to 72 s.", "r²SCAN+rVV10 single point with band energies, 2 runs (12 atoms, 9 k-points, cell with vacuum): 12 s (bands at 49 k-points) and 19 s (bands at 43 k-points) on 16 vCPUs.", "HSE06 single point with band energies (12 atoms, 9 k-points, bands at 2 k-points, cell with vacuum): 25 s on 32 vCPUs (Intel Xeon).", "HSE06 single point (12 atoms, 16 k-points): 6 s on 16 vCPUs (AMD EPYC).", "Together these used 40 vCPU-minutes."]}}